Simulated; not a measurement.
{"formula": "PuSnOSe2", "space_group": "P4/nmm", "property": "electric field gradients and quadrupole couplings", "method": {"name": "r²SCAN+rVV10", "program": "dft", "known_error": "In our tests on 74 crystals, none a known magnet or with a U, 83 quadrupole couplings lay typically 10% from the measured ones, but small ones can be far off, and in four salts with nearly degenerate d orbitals Fe's Mössbauer splittings were mostly 1.6 to 3 times too large."}, "notes": ["The gradients are for atoms at rest. Vzz is the tensor's principal value of largest size. A coupling is the size of eQVzz/h, for the isotope's tabulated quadrupole moment Q (Stone, IAEA, INDC(NDS)-0833, 2021). A site's number counts its element's sites in the structure's order.", "Spin–orbit coupling is left out, which can move the gradients at and beside Pu and Sn. In our tests it moved some heavy elements' by next to nothing, and Bi's in Bi₂Se₃ by over half.", "The remaining notes are on the crystal's structure and ground state.", "One compound that might be among its lowest competing phases, Pu₃O₃Se₂ (structure by analogy, space group Pnma, with 32 atoms in its primitive cell), went uncalculated, so the energy above the hull may be too low.", "A partly filled 5f shell has several states in r²SCAN, and a calculation can end in one that is up to 0.1 eV per atom above the lowest, with another gap and another ranking of the magnetic orders.", "r²SCAN puts the filled 5f levels of plutonium too high and the empty ones too low, which can close a gap, and then makes its magnetic order unreliable.", "r²SCAN+rVV10 can give a metal moments that are too large, or that the real one lacks, and can choose the wrong order."], "caution": "Some of these results are doubtful; see the notes after them.", "values": {"sites": {"Pu": {"Vzz_1e21_V_per_m2": null}, "Sn": {"Vzz_1e21_V_per_m2": null}, "O": {"Vzz_1e21_V_per_m2": 1.1, "asymmetry": 0.73, "Vzz_axis": "at right angles to c", "isotope": "17O", "quadrupole_coupling_size_MHz": 0.682, "highest_NQR_line_MHz": 0.189}, "Se1": {"Vzz_1e21_V_per_m2": -24.1, "asymmetry": 0.09}, "Se2": {"Vzz_1e21_V_per_m2": 13.5, "asymmetry": 0.04}}}, "structure": {"origin_choice": 2, "cell": {"a": 3.962, "c": 13.986}, "sites": [["Pu", "2c", 0.25, 0.25, 0.0877], ["Sn", "2c", 0.25, 0.25, 0.6219], ["O", "2a", 0.75, 0.25, 0], ["Se", "2c", 0.25, 0.25, 0.3913], ["Se", "2c", 0.25, 0.25, 0.8149]], "relaxed_in": "r²SCAN+rVV10", "starting_structure": "a calculated one from the Alexandria database"}, "ground_state": {"method": "r²SCAN+rVV10", "program": "dft", "energy_above_hull_meV_per_atom": 0, "magnetic_order": "ferromagnetic", "kind_of_order_is_decided_in_this_method": false}, "notes_on_the_results": {"notes": ["In 10²¹ V/m², Vzz comes out as +37.4 (asymmetry 0.46) at Pu. That isn't given as a value, since the f shell may be partly filled, and this calculation can't be relied on for which of its orbitals are filled.", "In 10²¹ V/m², Vzz comes out as −0.54 (asymmetry 0.28) at Sn. That isn't given as a value, since it changes much with the k-points.", "By Löwdin's projections, O's p orbital along the axis of Vzz holds 1.58 electrons, and the two across it 1.62 each on average. These counts move charge from anions to cations, so they compare only between sites with like neighbours, and to about 0.03 electron. In our tests an imbalance of under 0.2 electron followed the gradient poorly.", "At Se1 and Se2, a coarser mesh of k-points may change the gradient by up to a quarter, or by 0.04 × 10²¹ V/m² where it is small.", "The gradients are those of the magnetic state, whose order, uneven filling of the orbitals or slight distortion can give a site a gradient or an asymmetry that the structure's symmetry forbids. Where it makes a site's atoms differ, the largest is given. Vzz runs from −0.72 to +1.10 at O. An NQR line leaves out the hyperfine field of that order, which would split it.", "The remaining notes are on the crystal's structure and ground state.", "The ground state's moments on plutonium are the spins alone, without the orbital moments that spin–orbit coupling brings. The real moments on plutonium, and their order, may be quite different, or they may vanish.", "The magnetic order is undecided, since an order that lay near or below parallel spins in rougher runs has no final run on this structure.", "A distortion to a lower symmetry shifts atoms by up to 0.01 Å, which is averaged out in the structure that is given."]}, "run_times": {"this_property": ["r²SCAN+rVV10 single point with electric field gradients, 2 runs (40 atoms, spin-polarised): 5.0 min (64 k-points) and 9.8 min (135 k-points) on 16 vCPUs (Intel Xeon).", "r²SCAN+rVV10 single point (40 atoms, 128 k-points, spin-polarised): 15 min on 16 vCPUs (Intel Xeon).", "Together these used 8.0 vCPU-hours."]}}